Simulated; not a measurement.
{"formula": "CuGaO2", "space_group": "Pna2_1", "property": "phonon spectrum", "method": {"name": "harmonic phonons by finite displacements in r²SCAN", "program": "The DFT code for the forces and phonopy 4.13 for the interpolation, with our own scripts for the force constants and sums", "known_error": "In our tests of r²SCAN on insulators without moments, the highest optical frequency at Γ, without any longitudinal shift, was typically 1.3% from the measured one (91 crystals) and the entropy at 298 K 1.2% (62), with nine in ten within about 6 and 4%, but one soft polar mode was 30% too low."}, "notes": ["The force constants are from frozen waves at 8 distinct wavevectors, on a superlattice that is at least 10 Å across.", "The LO–TO splitting is from Born charges and ε∞ found by perturbation theory with r²SCAN.", "The optical frequencies at Γ are without the shift of the longitudinal modes.", "The sums over the modes are given whether or not the crystal survives to each temperature, and leave out anharmonicity and thermal expansion.", "An instability between the calculated wavevectors could be missed, as could a weak one to a uniform strain.", "The Debye temperature is that of a Debye spectrum with the same mean frequency, and can lie far from the usual one, which rests on the sound waves.", "Wavevectors q are in the reciprocal axes of the conventional cell.", "The remaining notes are on the crystal's structure and ground state.", "r²SCAN binds monovalent Cu in oxides too weakly against divalent Cu and the metal, by about 0.1 eV for each Cu atom in our test against measurement. So it makes Cu₂O unstable against CuO and Cu, though the real one is stable.", "r²SCAN puts Cu's and Ag's filled d levels too high, so such a compound's gap is typically 0.8 to 1.5 eV too narrow, and can close."], "caution": "Some of these results are doubtful; see the notes after them.", "values": {"has_imaginary_modes": false, "highest_frequency_cm-1": 711, "optical_frequencies_at_gamma_cm-1": [46, 52, 54, 55, 64, 68, 69, 86, 86, 93, 108, 118, 124, 152, 160, 184, 189, 195, 201, 226, 234, 236, 291, 300, 320, 324, 330, 333, 342, 463, 481, 494, 500, 500, 524, 539, 551, 646, 647, 648, 658, 665, 692, 696, 702], "highest_longitudinal_frequency_at_gamma_cm-1": 711, "frequencies_at_zone_boundary_cm-1": {"q = (0, 1/2, 0)": [21, 21, 37, 37, 60, 60, 82, 82, 95, 95, 107, 107, 129, 129, 135, 135, 149, 149, 186, 186, 197, 197, 231, 231, 239, 239, 286, 286, 324, 324, 348, 348, 471, 471, 501, 501, 536, 536, 563, 563, 645, 645, 667, 667, 694, 694, 698, 698], "q = (1/2, 1/2, 0)": [25, 25, 51, 51, 76, 76, 79, 79, 100, 100, 105, 105, 124, 124, 137, 137, 168, 168, 175, 175, 208, 208, 229, 229, 268, 268, 272, 272, 321, 321, 345, 345, 484, 484, 509, 509, 526, 526, 549, 549, 650, 650, 661, 661, 684, 684, 705, 705], "q = (1/2, 0, 0)": [28, 28, 40, 40, 61, 61, 66, 66, 76, 76, 90, 90, 114, 114, 124, 124, 162, 162, 183, 183, 207, 207, 236, 236, 258, 258, 323, 323, 329, 329, 338, 338, 488, 488, 495, 495, 525, 525, 536, 536, 644, 644, 661, 661, 681, 681, 707, 707], "q = (1/2, 0, 1/2)": [29, 29, 29, 29, 71, 71, 71, 71, 95, 95, 95, 95, 118, 118, 118, 118, 161, 161, 161, 161, 220, 220, 220, 220, 290, 290, 290, 290, 343, 343, 343, 343, 502, 502, 502, 502, 528, 528, 528, 528, 645, 645, 645, 645, 700, 700, 700, 700], "q = (0, 0, 1/2)": [30, 30, 41, 41, 58, 58, 69, 69, 86, 86, 90, 90, 111, 111, 128, 128, 139, 139, 166, 166, 200, 200, 228, 228, 274, 274, 309, 309, 340, 340, 349, 349, 479, 479, 506, 506, 523, 523, 546, 546, 646, 646, 647, 647, 691, 691, 702, 702], "q = (0, 1/2, 1/2)": [39, 39, 53, 53, 73, 73, 85, 85, 92, 92, 104, 104, 127, 127, 141, 141, 150, 150, 173, 173, 184, 184, 230, 230, 249, 249, 298, 298, 317, 317, 353, 353, 483, 483, 515, 515, 531, 531, 548, 548, 645, 645, 656, 656, 690, 690, 703, 703], "q = (1/2, 1/2, 1/2)": [53, 53, 54, 54, 80, 80, 80, 80, 104, 104, 117, 117, 122, 122, 125, 125, 150, 150, 171, 171, 206, 206, 231, 231, 275, 275, 282, 282, 319, 319, 341, 341, 510, 510, 512, 512, 529, 529, 530, 530, 645, 645, 654, 654, 694, 694, 701, 701]}, "dispersion_cm-1": {"(ζ, 0, 0)": {"ζ = 0": [0, 0, 0, 46, 52, 55, 56, 64, 68, 69, 85, 86, 93, 110, 118, 124, 152, 160, 184, 189, 195, 226, 234, 236, 236, 291, 320, 324, 330, 330, 334, 342, 481, 491, 494, 500, 500, 524, 539, 555, 646, 647, 658, 665, 666, 692, 702, 711], "ζ = 1/4*": [17, 22, 33, 44, 55, 55, 68, 69, 73, 81, 85, 88, 96, 113, 117, 125, 145, 168, 183, 190, 199, 217, 236, 236, 241, 280, 322, 325, 329, 330, 334, 342, 483, 488, 497, 499, 509, 527, 536, 549, 644, 646, 659, 663, 672, 689, 703, 710], "ζ = 1/2": [28, 28, 40, 40, 61, 61, 66, 66, 76, 76, 90, 90, 114, 114, 124, 124, 162, 162, 183, 183, 207, 207, 236, 236, 258, 258, 323, 323, 329, 329, 338, 338, 488, 488, 495, 495, 525, 525, 536, 536, 644, 644, 661, 661, 681, 681, 707, 707]}, "(0, ζ, 0)": {"ζ = 0": [0, 0, 0, 46, 52, 54, 55, 64, 68, 69, 86, 87, 93, 108, 118, 124, 154, 160, 184, 189, 195, 201, 226, 234, 236, 291, 300, 322, 324, 330, 333, 343, 463, 481, 494, 500, 515, 539, 551, 571, 646, 648, 658, 665, 692, 692, 696, 702], "ζ = 1/4*": [11, 14, 43, 46, 56, 60, 78, 81, 84, 84, 92, 94, 103, 109, 124, 128, 153, 157, 185, 186, 197, 199, 228, 232, 235, 271, 288, 304, 325, 329, 340, 347, 464, 484, 491, 501, 526, 539, 556, 569, 645, 646, 664, 666, 693, 694, 696, 701], "ζ = 1/2": [21, 21, 37, 37, 60, 60, 82, 82, 95, 95, 107, 107, 129, 129, 135, 135, 149, 149, 186, 186, 197, 197, 231, 231, 239, 239, 286, 286, 324, 324, 348, 348, 471, 471, 501, 501, 536, 536, 563, 563, 645, 645, 667, 667, 694, 694, 698, 698]}, "(0, 0, ζ)": {"ζ = 0": [0, 0, 0, 46, 52, 54, 57, 66, 68, 69, 85, 86, 97, 108, 118, 128, 152, 160, 184, 192, 195, 201, 226, 234, 260, 291, 300, 320, 324, 333, 342, 360, 463, 481, 495, 500, 524, 532, 539, 551, 646, 647, 648, 658, 692, 692, 696, 702], "ζ = 1/4*": [7, 26, 42, 43, 49, 59, 64, 71, 79, 82, 88, 93, 94, 109, 114, 124, 144, 159, 171, 186, 196, 201, 225, 232, 263, 291, 300, 316, 330, 339, 343, 357, 468, 490, 491, 504, 524, 533, 537, 550, 645, 646, 648, 653, 691, 694, 697, 702], "ζ = 1/2": [30, 30, 41, 41, 58, 58, 69, 69, 86, 86, 90, 90, 111, 111, 128, 128, 139, 139, 166, 166, 200, 200, 228, 228, 274, 274, 309, 309, 340, 340, 349, 349, 479, 479, 506, 506, 523, 523, 546, 546, 646, 646, 647, 647, 691, 691, 702, 702]}}, "density_of_states": {"bin_width_cm-1": 40, "percent_of_modes": [3, 12, 13, 8, 7, 6, 4, 5, 8, 0, 0, 1, 8, 8, 0, 0, 8, 8]}, "mean_frequency_cm-1": 309, "mean_frequency_by_element_cm-1": {"Cu": 108, "Ga": 237, "O": 445}, "debye_temperature_of_the_mean_frequency_K": 592, "widest_gap_cm-1": 103, "branch_groups": [{"branches": 32, "range_cm-1": [0, 360], "kinetic_energy_percent": {"Cu": 37, "Ga": 32, "O": 31}}, {"branches": 8, "range_cm-1": [463, 571], "kinetic_energy_percent": {"O": 85, "Ga": 12}}, {"branches": 8, "range_cm-1": [642, 711], "kinetic_energy_percent": {"O": 91}}], "zero_point_energy_meV_per_atom": 57.4, "vibrational_free_energy_meV_per_atom": {"50 K": 57, "100 K": 53, "200 K": 38, "298 K": 15, "600 K": -94, "1000 K": -295}, "vibrational_entropy_J_per_K_mol_atoms": {"50 K": 3.9, "100 K": 9.7, "200 K": 19.1, "298 K": 26.4, "600 K": 41.8, "1000 K": 54.0}, "isochoric_heat_capacity_J_per_K_mol_atoms": {"50 K": 6.0, "100 K": 10.8, "200 K": 16.7, "298 K": 19.9, "600 K": 23.4, "1000 K": 24.3}, "isochoric_specific_heat_at_298_K_J_per_g_K": 0.482, "mean_on_site_force_constant_N_per_m": {"Cu": 75, "Ga": 341, "O": 225}, "rms_displacement_along_one_axis_at_298_K_Å": null, "rms_displacement_along_one_axis_at_0_K_Å": null, "rms_displacement_by_axis_at_298_K_Å": null}, "measured": ["Measured on CuGaO2 (rhombohedral delafossite, R-3m): highest zone-centre phonon 729 cm⁻¹ (Raman spectroscopy).", "Measured on CuGaO2 (R-3m): standard entropy 83.3 J/(mol K) (298 K)."], "structure": {"cell": {"a": 5.5, "b": 6.618, "c": 5.236}, "sites": [["Cu", "4a", 0.0133, 0.1201, 0], ["Ga", "4a", 0.0799, 0.6229, -0.0384], ["O", "4a", 0.0584, 0.6032, 0.6083], ["O", "4a", 0.1001, 0.1548, 0.5669]], "relaxed_in": "r²SCAN", "starting_structure": "a calculated one from the Materials Project"}, "ground_state": {"method": "r²SCAN", "program": "dft", "energy_above_hull_meV_per_atom": 174, "magnetic_order": "none"}, "notes_on_the_results": {"notes": ["No mode is imaginary at the wavevectors that were calculated. Between them the interpolation dips to 5i cm⁻¹ in a few modes, which is probably its own error. Calculated directly at q = (0, 0, 1/6), where it gave 5i, the lowest mode is 6 cm⁻¹.", "The zone's boundary is listed only where a wave doubles the cell. The softest mode there has 60% of its kinetic energy on Cu, 28% on Ga and 12% on O. Cu moves furthest.", "The displacements are unsettled and may be far off, and the sums at 50 to 200 K are less sure than the rest, since they rest on the longest waves, which the interpolation makes too soft.", "The dispersion's lines are in the reciprocal axes of the conventional cell, and run from Γ up to the wave that doubles the primitive cell. A point with * is interpolated, which is least sure for the lowest branches, and can make a real mode imaginary. At ζ = 0 the longitudinal modes have their shift for that direction. Here the interpolation may well make the lowest modes too soft.", "The remaining notes are on the crystal's structure and ground state.", "The crystal lies 174 meV per atom above another structure of this formula, one from the Materials Project in space group R-3m."]}, "run_times": {"this_property": ["r²SCAN single point, 2 runs (16 atoms): 52 s (256 k-points) and 54 s (288 k-points) on 4 vCPUs (AMD EPYC).", "r²SCAN single point, 120 runs: from 19 s (16 atoms, 256 k-points) to 4.9 min (96 atoms, 48 k-points) on 16 vCPUs (AMD EPYC), summing to 2.2 h.", "r²SCAN DFPT permittivity and Born charges with their ground state (16 atoms, 200 k-points, further k-points of its own for the field's response): 2.1 min on 16 vCPUs (AMD EPYC).", "phonopy, phonon spectrum and thermal properties from given force constants (16 atoms): 3 s on 4 vCPUs (AMD EPYC).", "phonopy, phonon density of states from given force constants (16 atoms): 3 s on 4 vCPUs (AMD EPYC).", "phonopy, phonon dispersion from given force constants (16 atoms): 3 s on 4 vCPUs (AMD EPYC).", "Together these used 36 vCPU-hours."]}}